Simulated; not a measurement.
{"series": "A metal's adatom takes a ligand from the terrace and desorbs (the metal and its face: Ru on RuAl(110); the element that it takes: Br; the atoms of that element that it already has: 1; its other ligands, which are O atoms: 0)", "what_changes": "the atoms of that element on the cell's terrace", "about": "These values are gathered from the members' own records, and the series may have further members that aren't given here. A pair of members is compared in the methods that have both. The methods disagree on it if two put it in opposite orders, each by more than any stated margin, and it's otherwise too close to tell if one is within that margin. Signs are counted likewise. A percentage is null where the mean size is within the margin. Agreement between methods doesn't show that they're right.", "quantities": [{"quantity": "the barrier to the ligand's uptake, from the lowest earlier minimum, in eV", "methods_and_checks": ["Plane-wave PAW DFT on slabs in the DFT code, with no zero-point terms. A learned potential proposed the structures, r²SCAN+rVV10 converged them, and any other method is a single point on those. This sort of step hasn't been checked against measurements. In a related check of 14 measured bonds of H, O, Cl and I atoms to metals, r²SCAN+rVV10 overbound by a mean 12% (28% in the four with a halogen), where RPBE erred by 5%. RPBE has no dispersion term, so can put a state that dispersion binds, as it does a large adsorbed molecule, far too high. The methods' agreement is therefore also counted without it. Each member's path starts from just one arrangement. So a difference of several tenths of an eV, or as much as a barrier itself, may only reflect the side from which the ligand comes, or a missed path."], "members": [{"member": "1", "note": "Its own record lists a doubt. The barrier counts from before a move of 2.0 Å to the path's start, whose own saddle wasn't located. ", "r²SCAN+rVV10": 0.57, "rev-vdW-DF2": 0.6, "RPBE": 0.66}, {"member": "4", "note": "Its own record lists a doubt. It counts from a form of the surface 0.10 eV below the prepared one.", "r²SCAN+rVV10": 0.71, "rev-vdW-DF2": 0.61, "RPBE": 0.58}], "agreement": {"margin": 0.03, "all methods but RPBE": {"on_each_member's_sign": {"agree": 2, "disagree": 0}, "on_each_pair's_order": {"agree": 0, "disagree": 0, "too_close_to_tell": 1}}, "all methods": {"on_each_member's_sign": {"agree": 2, "disagree": 0}, "on_each_pair's_order": {"agree": 0, "disagree": 1}}, "rev-vdW-DF2 against r²SCAN+rVV10": {"on_each_member's_sign": {"agree": 2, "disagree": 0}, "on_each_pair's_order": {"agree": 0, "disagree": 0, "too_close_to_tell": 1}, "mean_difference": -0.035, "mean_absolute_difference_as_percent_of_the_mean_size": 10.2, "mean_absolute_difference_in_changes_between_members_as_percent_of_their_mean_size": 92.9}, "RPBE against r²SCAN+rVV10": {"on_each_member's_sign": {"agree": 2, "disagree": 0}, "on_each_pair's_order": {"agree": 0, "disagree": 1}, "mean_difference": -0.02, "mean_absolute_difference_as_percent_of_the_mean_size": 17.2, "mean_absolute_difference_in_changes_between_members_as_percent_of_their_mean_size": 157.1}}}, {"quantity": "the reaction energy of the ligand's uptake, to the lowest adsorbed product found, in eV", "methods_and_checks": ["Plane-wave PAW DFT on slabs in the DFT code, with no zero-point terms. A learned potential proposed the structures, r²SCAN+rVV10 converged them, and any other method is a single point on those. This sort of step hasn't been checked against measurements. In a related check of 14 measured bonds of H, O, Cl and I atoms to metals, r²SCAN+rVV10 overbound by a mean 12% (28% in the four with a halogen), where RPBE erred by 5%. RPBE has no dispersion term, so can put a state that dispersion binds, as it does a large adsorbed molecule, far too high. The methods' agreement is therefore also counted without it."], "members": [{"member": "1", "note": "Its own record lists a doubt.", "r²SCAN+rVV10": 0.22, "rev-vdW-DF2": 0.22, "RPBE": 0.3}, {"member": "4", "note": "Its own record lists a doubt. It counts from a form of the surface 0.10 eV below the prepared one.", "r²SCAN+rVV10": 0.14, "rev-vdW-DF2": 0.01, "RPBE": 0.11}], "agreement": {"margin": 0.03, "all methods but RPBE": {"on_each_member's_sign": {"agree": 1, "disagree": 0, "too_close_to_tell": 1}, "on_each_pair's_order": {"agree": 1, "disagree": 0}}, "all methods": {"on_each_member's_sign": {"agree": 1, "disagree": 0, "too_close_to_tell": 1}, "on_each_pair's_order": {"agree": 1, "disagree": 0}}, "rev-vdW-DF2 against r²SCAN+rVV10": {"on_each_member's_sign": {"agree": 1, "disagree": 0, "too_close_to_tell": 1}, "on_each_pair's_order": {"agree": 1, "disagree": 0}, "mean_difference": -0.065, "mean_absolute_difference_as_percent_of_the_mean_size": 36.1, "mean_absolute_difference_in_changes_between_members_as_percent_of_their_mean_size": 162.5}, "RPBE against r²SCAN+rVV10": {"on_each_member's_sign": {"agree": 2, "disagree": 0}, "on_each_pair's_order": {"agree": 1, "disagree": 0}, "mean_difference": 0.025, "mean_absolute_difference_as_percent_of_the_mean_size": 30.6, "mean_absolute_difference_in_changes_between_members_as_percent_of_their_mean_size": 137.5}}}, {"quantity": "the desorption energy of the lowest adsorbed product found, in eV", "methods_and_checks": ["Plane-wave PAW DFT on slabs in the DFT code, with no zero-point terms. A learned potential proposed the structures, r²SCAN+rVV10 converged them, and any other method is a single point on those. This sort of step hasn't been checked against measurements. In a related check of 14 measured bonds of H, O, Cl and I atoms to metals, r²SCAN+rVV10 overbound by a mean 12% (28% in the four with a halogen), where RPBE erred by 5%. RPBE has no dispersion term, so can put a state that dispersion binds, as it does a large adsorbed molecule, far too high. The methods' agreement is therefore also counted without it."], "members": [{"member": "1", "note": "Its own record lists a doubt.", "r²SCAN+rVV10": 4.82, "rev-vdW-DF2": 5.13, "RPBE": 3.55}, {"member": "4", "note": "Its own record lists a doubt.", "r²SCAN+rVV10": 4.79, "rev-vdW-DF2": 5.13, "RPBE": 3.34}], "agreement": {"margin": 0.03, "all methods but RPBE": {"on_each_member's_sign": {"agree": 2, "disagree": 0}, "on_each_pair's_order": {"agree": 0, "disagree": 0, "too_close_to_tell": 1}}, "all methods": {"on_each_member's_sign": {"agree": 2, "disagree": 0}, "on_each_pair's_order": {"agree": 0, "disagree": 0, "too_close_to_tell": 1}}, "rev-vdW-DF2 against r²SCAN+rVV10": {"on_each_member's_sign": {"agree": 2, "disagree": 0}, "on_each_pair's_order": {"agree": 0, "disagree": 0, "too_close_to_tell": 1}, "mean_difference": 0.325, "mean_absolute_difference_as_percent_of_the_mean_size": 6.8, "mean_absolute_difference_in_changes_between_members_as_percent_of_their_mean_size": 100.0}, "RPBE against r²SCAN+rVV10": {"on_each_member's_sign": {"agree": 2, "disagree": 0}, "on_each_pair's_order": {"agree": 0, "disagree": 0, "too_close_to_tell": 1}, "mean_difference": -1.36, "mean_absolute_difference_as_percent_of_the_mean_size": 28.3, "mean_absolute_difference_in_changes_between_members_as_percent_of_their_mean_size": 600.0}}}, {"quantity": "the reaction energy, to the product in the gas, in eV", "methods_and_checks": ["Plane-wave PAW DFT on slabs in the DFT code, with no zero-point terms. A learned potential proposed the structures, r²SCAN+rVV10 converged them, and any other method is a single point on those. This sort of step hasn't been checked against measurements. In a related check of 14 measured bonds of H, O, Cl and I atoms to metals, r²SCAN+rVV10 overbound by a mean 12% (28% in the four with a halogen), where RPBE erred by 5%. RPBE has no dispersion term, so can put a state that dispersion binds, as it does a large adsorbed molecule, far too high. The methods' agreement is therefore also counted without it."], "members": [{"member": "1", "note": "Its own record lists a doubt.", "r²SCAN+rVV10": 5.04, "rev-vdW-DF2": 5.36, "RPBE": 3.85}, {"member": "4", "note": "Its own record lists a doubt. It counts from a form of the surface 0.10 eV below the prepared one.", "r²SCAN+rVV10": 4.92, "rev-vdW-DF2": 5.13, "RPBE": 3.45}], "agreement": {"margin": 0.03, "all methods but RPBE": {"on_each_member's_sign": {"agree": 2, "disagree": 0}, "on_each_pair's_order": {"agree": 1, "disagree": 0}}, "all methods": {"on_each_member's_sign": {"agree": 2, "disagree": 0}, "on_each_pair's_order": {"agree": 1, "disagree": 0}}, "rev-vdW-DF2 against r²SCAN+rVV10": {"on_each_member's_sign": {"agree": 2, "disagree": 0}, "on_each_pair's_order": {"agree": 1, "disagree": 0}, "mean_difference": 0.265, "mean_absolute_difference_as_percent_of_the_mean_size": 5.3, "mean_absolute_difference_in_changes_between_members_as_percent_of_their_mean_size": 91.7}, "RPBE against r²SCAN+rVV10": {"on_each_member's_sign": {"agree": 2, "disagree": 0}, "on_each_pair's_order": {"agree": 1, "disagree": 0}, "mean_difference": -1.33, "mean_absolute_difference_as_percent_of_the_mean_size": 26.7, "mean_absolute_difference_in_changes_between_members_as_percent_of_their_mean_size": 233.3}}}]}